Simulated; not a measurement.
{"formula": "CoPd5Pt6", "space_group": "Immm", "property": "magnetic ground state among collinear orders", "method": {"name": "r²SCAN", "program": "dft", "known_error": "On metals of V to Ni other than oxides and halides in our tests, it told rightly whether a magnet has a net moment or is an antiferromagnet in 82 of 96, made strong magnets' net moments 14% too large on average, and gave moments to 13 of 22 that have no magnetic order. Its competing phases and elements may have used any of our builds. Put on one zero, their energies agreed within 0.13 meV per atom in nine of ten, but about one magnetic run in fifty ended in another state."}, "notes": ["The moments are spins alone, and a site's is that within a sphere whose radius is about 0.4 of its atom's shortest bond.", "A label such as Pd1 counts that element's sites, in the structure's order.", "The values with spin–orbit coupling rest on a further run, with no atom moved and the spins started along c. All the others leave it out.", "Moments that are too large can reverse the polarisation's sign, as they do in iron.", "r²SCAN puts the magnetic metals Cr, Fe and Co too low in energy beside many of their compounds, so one that has been made can seem unstable, most of all where that element is among its competing phases.", "In our tests r²SCAN made most magnetic metals' net moments too large, a few by over half. A weak moment can be several times too large, and even a large one may not be real."], "caution": "Some of these results are doubtful; see the notes after them.", "structure": {"cell": {"a": 3.877, "b": 7.868, "c": 11.69}, "sites": [["Co", "2a", 0, 0, 0], ["Pd", "2d", 0.5, 0, 0.5], ["Pd", "4i", 0, 0, 0.3354], ["Pd", "4j", 0.5, 0, 0.1636], ["Pt", "4h", 0, 0.2577, 0.5], ["Pt", "8l", 0, 0.2467, 0.1652]], "relaxed_in": "r²SCAN", "starting_structure": "a calculated one from the Alexandria database"}, "values": {"magnetic_order": "ferromagnetic", "kind_of_order_is_decided_in_this_method": true, "net_moment_μB_per_formula_unit": 5.68, "magnetisation_T": 0.37, "site_moments_μB": {"Co": 2.35, "Pd1": 0.24, "Pd2": 0.31, "Pd3": 0.34, "Pt1": 0.36, "Pt2": 0.32}, "spin_polarisation_at_fermi_level_percent": -33, "with_spin_orbit": {"sizes_of_spin_moments_μB": {"Co": 2.33, "Pd": 0.22, "Pt": 0.26}, "net_spin_moment_μB_per_formula_unit": 4.8}, "without_it_on_the_same_k_points": {"sizes_of_spin_moments_μB": {"Co": 2.36, "Pd": 0.32, "Pt": 0.35}, "net_spin_moment_μB_per_formula_unit": 5.83}, "list_of_orders": [{"order": "parallel spins", "energy_meV_per_magnetic_atom": 0}, {"order": "spins opposed in none of the Co–Co pairs at 3.88 Å and 1/4 at 7.31 Å", "energy_meV_per_magnetic_atom": 31}, {"order": "spins opposed in none of the Co–Co pairs at 3.88 Å and all at 7.31 Å", "energy_meV_per_magnetic_atom": 57}, {"order": "spins opposed in none of the Co–Co pairs at 3.88 Å and half at 7.31 Å", "energy_meV_per_magnetic_atom": 61}, {"order": "spins opposed in all of the Co–Co pairs at 3.88 Å and half at 7.31 Å", "energy_meV_per_magnetic_atom": 93}]}, "ground_state": {"method": "r²SCAN", "program": "dft", "energy_above_hull_meV_per_atom": 9}, "notes_on_the_results": {"notes": ["By their coarse meshes of k-points, the list's energies can be several meV off.", "The polarisation is averaged over about 0.1 eV, and is negative since it favours the minority spin.", "This is the lowest state found from seven collinear starts. The list's distances and energies, per Co, are from rougher runs with fewer k-points, on the structure relaxed from parallel spins. With the two compared states relaxed and with the full k-points, the best other state of short period (spins opposed in none of the pairs at 3.88 Å and all at 7.31 Å) lies 58 meV per Co higher. An order that turns over less often, as with two layers up and two down, or unevenly, as with one spin in four, lies closer to parallel spins, at +30 meV per Co with the full k-points, but isn't counted as the best other state. The list leaves out the state without moments, which lies at +1219."]}}